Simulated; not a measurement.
{"formula": "Li2NpSnSe4", "space_group": "P2/m", "property": "orbital make-up of the electronic states", "method": {"name": "r²SCAN, with Löwdin's projections of the states", "program": "our DFT code", "known_error": "In our tests on 61 crystals, our DFT code and VASP agreed within 0.05 eV on a centre and 1 point on a share nine times in ten, but another choice of orbitals often changes a share by 10 to 60% of itself, and typically moves a centre by 0.1 eV, or by 0.3 for an early metal's d and 0.7 for a metal's p."}, "notes": ["Our DFT code projects the states on free atoms' orbitals, made orthogonal by Löwdin's method, and our own script averages over energy, so counts and shares are approximate.", "A shell's centre is the mean energy of the middle 80% of its filled states, over all its element's atoms, and its marks are the means around their 10% and 90% points. Its count includes its share of the bonds, so a formally empty shell has one too.", "Energies are from the valence-band top, and states are counted down to −12 eV, or −17 for Np 6d, Sn 5s, Sn 5p and Se 4p. A shell may have gaps between its marks, so its centre is a mean and needn't be a level. Weight in a distant band can pull a mark far out, and the centre too.", "In reality the 5f states of Np are much changed by spin–orbit coupling and by correlation, which are left out, so their figures are only a rough guide.", "The shares of the highest filled and the lowest empty state are means over any states that are degenerate with them. Those within 0.3 eV can differ, since a flatter band nearby can outweigh that state.", "The rest of the states lies in shells that aren't named, such as most elements' outer s, or in no orbital, as between the atoms. Most metals' empty p shells aren't projected on, so their neighbours' counts and shares take in part of that weight.", "The d shell of Np is wide enough to take in part of the neighbours' states, so its weight in the filled states can be too high.", "These states are calculated without spin–orbit coupling, which would split Se 4p and Sn 5p.", "The remaining notes are on the crystal's structure and ground state.", "A partly filled 5f shell has several states in r²SCAN, and a calculation can end in one that is up to 0.1 eV per atom above the lowest, with another gap and another ranking of the magnetic orders.", "The ground state's moments on neptunium are the spins alone, without the orbital moments that spin–orbit coupling brings. The real moments on neptunium, and their order, may be quite different, or they may vanish.", "r²SCAN puts the filled 5f levels of neptunium too high and the empty ones too low, so the real gap may be much wider than r²SCAN's.", "r²SCAN can choose the wrong magnetic order, or give one to a crystal that really has none."], "values": {"filled_shells": {"Np 6d": {"electrons_per_atom": 2.3, "centre_eV": null, "lower_mark_eV": null, "upper_mark_eV": -1.6}, "Np 5f": {"electrons_per_atom": 4.0, "centre_eV": -1.64, "lower_mark_eV": -2.6, "upper_mark_eV": -1.0}, "Sn 5s": {"electrons_per_atom": 1.9, "centre_eV": -5.54, "lower_mark_eV": -8.7, "upper_mark_eV": -0.5}, "Sn 5p": {"electrons_per_atom": 1.7, "centre_eV": null, "lower_mark_eV": null, "upper_mark_eV": -2.3}, "Se 4p": {"electrons_per_atom": 4.7, "centre_eV": -2.89, "lower_mark_eV": -4.5, "upper_mark_eV": -1.5}}, "shares_within_0.3_eV_of_the_valence_band_top_percent": {"Se 4p": 48, "Sn 5s": 23, "Np 5f": 17, "Np 6d": 7, "Sn 5p": 1, "the rest": 3}, "shares_within_0.3_eV_of_the_conduction_band_bottom_percent": {"Np 5f": 78, "Se 4p": 14, "Np 6d": 3, "Sn 5s": 2, "Sn 5p": 1, "the rest": 3}, "shares_of_the_highest_filled_state_percent": {"Se 4p": 50, "Sn 5s": 22, "Np 5f": 21, "Np 6d": 4, "the rest": 3}, "shares_of_the_lowest_empty_state_percent": {"Np 5f": 82, "Se 4p": 9, "Np 6d": 5, "Sn 5s": 1, "Sn 5p": 1, "the rest": 2}}, "structure": {"cell": {"a": 6.828, "b": 4.127, "c": 7.324, "beta": 110.44}, "sites": [["Li", "1a", 0, 0, 0], ["Li", "1f", 0, 0.5, 0.5], ["Np", "1e", 0.5, 0.5, 0], ["Sn", "1g", 0.5, 0, 0.5], ["Se", "2m", 0.2477, 0, 0.7551], ["Se", "2n", 0.2492, 0.5, 0.2306]], "relaxed_in": "r²SCAN", "starting_structure": "a calculated one from the Alexandria database"}, "ground_state": {"method": "r²SCAN", "program": "our DFT code", "energy_above_hull_meV_per_atom": 47, "magnetic_order": "antiferromagnetic"}, "notes_on_the_results": {"notes": ["Part of Np 6d lies far down, among the s bands, which pull its lower mark down to −13.1 eV, and can pull its centre too, which comes out at −4.61 eV, so neither is given as a value.", "Part of Sn 5p lies far down, among the s bands, which pull its lower mark down to −12.8 eV, and can pull its centre too, which comes out at −4.61 eV, so neither is given as a value."]}, "run_times": {"this_property": ["Our DFT code, r²SCAN single point with density of states (16 atoms, 105 k-points, 448-point k-mesh for the density of states, spin-polarised): 5.2 min on 16 vCPUs (Intel Xeon)."]}}